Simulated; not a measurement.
{"formula": "BaNi5Ge3", "space_group": "Cmcm", "property": "plasma frequency and Fermi velocity", "method": {"name": "r²SCAN", "program": "The DFT code and BoltzTraP2 26.3.1", "known_error": "In our tests on 28 metals, its plasma frequencies missed the measured ones by 13% in the median and were mostly too high, most of all in the magnets Fe and FeSn, at 1.7 and 2.6 times the measured."}, "notes": ["BoltzTraP2 interpolated the bands from 339 irreducible k-points. The sums over the Fermi surface are at 300 K, without spin–orbit coupling. The plasma frequency is Drude's, unscreened. All electrons are taken to have one mean free path λ, which isn't calculated. Correlations that make electrons heavier are left out."], "structure": {"cell": {"a": 3.778, "b": 12.234, "c": 12.091}, "sites": [["Ba", "4c", 0, 0.1687, 0.25], ["Ni", "4a", 0, 0, 0], ["Ni", "8f", 0, 0.1915, 0.5628], ["Ni", "8f", 0, 0.4495, 0.1434], ["Ge", "4c", 0, 0.8967, 0.25], ["Ge", "8f", 0, 0.38, 0.5356]], "relaxed_in": "r²SCAN", "starting_structure": "a calculated one from the Alexandria database"}, "values": {"plasma_frequency_eV": 2.68, "rms_fermi_velocity_1e5_m_per_s": 2.88, "resistivity_times_mean_free_path_1e-16_ohm_m2": 21.2, "lowest_plasma_frequency_eV": 2.3, "highest_plasma_frequency_eV": 3.11, "resistivity_times_mean_free_path_along_best_axis_1e-16_ohm_m2": 16.2, "resistivity_times_mean_free_path_along_worst_axis_1e-16_ohm_m2": 27.5}, "ground_state": {"method": "r²SCAN", "program": "dft", "energy_above_hull_meV_per_atom": 3, "magnetic_order": "none"}, "notes_on_the_results": {"notes": ["The plasma frequency is 3.11 eV along a, 2.56 along c and 2.30 along b, with a root mean square of 2.68. On their own k-mesh, these sums have 0.51 states per eV and atom at the Fermi level.", "The resistivity times λ is 16.2 × 10⁻¹⁶ Ω m² along a, 22.8 along c and 27.5 along b, with a harmonic mean of 21.2."]}, "run_times": {"this_property": ["r²SCAN single point with band energies, 5 runs (18 atoms, 192 k-points): from 23 s (bands at 66 k-points) to 71 s (bands at 320 k-points) on 16 vCPUs, summing to 3.9 min.", "BoltzTraP2, band interpolation and Boltzmann transport, 3 runs (18 atoms, 9 bands): from 4 s (66 irreducible k-points) to 6 s (339 irreducible k-points) on 4 vCPUs (AMD EPYC), summing to 15 s.", "Together these used 63 vCPU-minutes."]}}